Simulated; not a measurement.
{"formula": "CaSiP2", "space_group": "C2/c", "property": "orbital make-up of the electronic states", "method": {"name": "r²SCAN, with Löwdin's projections of the states", "program": "our DFT code", "known_error": "In our tests on 61 crystals, our DFT code and VASP agreed within 0.05 eV on a centre and 1 point on a share nine times in ten, but another choice of orbitals often changes a share by 10 to 60% of itself, and typically moves a centre by 0.1 eV, or by 0.3 for an early metal's d and 0.7 for a metal's p."}, "notes": ["Our DFT code projects the states on free atoms' orbitals, made orthogonal by Löwdin's method, and our own script averages over energy, so counts and shares are approximate.", "A shell's centre is the mean energy of the middle 80% of its filled states, over all its element's atoms, and its marks are the means around their 10% and 90% points. Its count includes its share of the bonds, so a formally empty shell has one too.", "Energies are from the valence-band top, and states are counted down to −17 eV. A shell may have gaps between its marks, so its centre is a mean and needn't be a level. Weight in a distant band can pull a mark far out, and the centre too.", "The shares of the highest filled and the lowest empty state are means over any states that are degenerate with them. Those within 0.3 eV can differ, since a flatter band nearby can outweigh that state.", "The rest of the states lies in shells that aren't named, such as most elements' outer s, or in no orbital, as between the atoms. Most metals' empty p shells aren't projected on, so their neighbours' counts and shares take in part of that weight.", "The empty d shell of Ca is projected on for the shares, and not for the counts.", "The d shell of Ca is wide enough to take in part of the neighbours' states, so its weight in the filled states can be too high.", "The remaining notes are on the crystal's structure and ground state.", "The gap in r²SCAN is typically 20 to 30% too narrow, by our tests."], "caution": "The crystal's structure or ground state is in some doubt; see the notes after the results.", "values": {"filled_shells": {"Si 3p": {"electrons_per_atom": 2.5, "centre_eV": null, "lower_mark_eV": null, "upper_mark_eV": -2.2}, "P 3p": {"electrons_per_atom": 4.2, "centre_eV": -2.48, "lower_mark_eV": -5.8, "upper_mark_eV": -0.5}}, "shares_within_0.3_eV_of_the_valence_band_top_percent": {"P 3p": 86, "Ca 3d": 8, "Si 3p": 2, "the rest": 5}, "shares_within_0.3_eV_of_the_conduction_band_bottom_percent": {"Ca 3d": 39, "Si 3p": 24, "P 3p": 13, "the rest": 24}, "shares_of_the_highest_filled_state_percent": {"P 3p": 88, "Ca 3d": 6, "Si 3p": 2, "the rest": 5}, "shares_of_the_lowest_empty_state_percent": {"Ca 3d": 39, "Si 3p": 27, "P 3p": 13, "the rest": 22}}, "structure": {"cell": {"a": 10.233, "b": 10.121, "c": 13.455, "beta": 100.87}, "sites": [["Ca", "8f", 0.0125, 0.1683, 0.388], ["Ca", "8f", 0.2003, 0.4588, 0.1202], ["Si", "8f", 0.1025, 0.1869, 0.6555], ["Si", "8f", 0.1437, 0.4366, 0.843], ["P", "4e", 0, 0.4202, 0.25], ["P", "4e", 0, 0.9425, 0.25], ["P", "8f", 0.0267, 0.332, 0.9451], ["P", "8f", 0.189, 0.0446, 0.5565], ["P", "8f", 0.242, 0.1949, 0.2451]], "relaxed_in": "r²SCAN", "starting_structure": "a calculated one from the Alexandria database"}, "ground_state": {"method": "r²SCAN", "program": "our DFT code", "energy_above_hull_meV_per_atom": 24, "magnetic_order": "none"}, "notes_on_the_results": {"notes": ["Part of Si 3p lies far down, among the s bands, which pull its lower mark down to −10.8 eV, and can pull its centre too, which comes out at −5.58 eV, so neither is given as a value.", "The remaining notes are on the crystal's structure and ground state.", "Another structure of this formula, one from the Materials Project in space group P4_12_12, lies 10 meV per atom below the crystal."]}, "run_times": {"this_property": ["Our DFT code, r²SCAN single point with density of states, 2 runs (32 atoms, 48 k-points, 320-point k-mesh for the density of states): 62 to 86 s each on 16 vCPUs (AMD EPYC).", "Of these, the runs added for the analysis of the shells (methods run: r²SCAN) used 23 vCPU-minutes.", "Of these, the runs added for the analysis of the band edges (methods run: r²SCAN) used 17 vCPU-minutes.", "A calculation may also rest on runs that weren't added for it."]}}